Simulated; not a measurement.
{"material": "amorphous SiO₂/largely crystalline HfO₂ with an oxide layer of 75% Gd and 25% Ge", "family": "dipole layers between amorphous silica and largely crystalline hafnia", "design": {"dopant": "Ge", "codopant": "Gd", "share": 75}, "added_cations_1e14_per_cm2": {"Gd": 5.44, "Ge": 1.81}, "method": "Learned potentials made this structure. NEP89 quenched the two films, and PET-MAD relaxed them, and then, with every mass set to 25 u, melted the middle of the stack at 5000 K, held it at 3200 K for 4.5 ps, cooled it to 1400 K in 9 ps and then to 100 K, and relaxed it. r²SCAN in VASP at 420 eV (PAW, Γ point, dipole correction) then relaxed it for up to 12 steps, towards 0.12 eV/Å. Atoms tagged 0 stayed where the potentials put them, and those tagged 2 moved as one body. A threshold shift is the vacuum step of a blank, which is the same stack with a layer of HfO₂, less this stack's. The learned potential is poor for open 4f shells, so it melted Y in place of Gd, and only the DFT relaxation tells the two apart. There Gd is trivalent, with its 4f electrons held in the core, so their levels are left out of the gap. Our DFT code has no PAW file of Eu, Gd or Yb with 4f in the core, so VASP calculated these cells. The undoped ones are our DFT code's.", "check_against_measurements": "This method missed its check: for six elements, differences between mean shifts were 0.32 V off, where 0.25 was allowed and predicting no change gives 0.44. That supports a large change's direction, and not its size. The other quantities are unchecked. Measured with Gd alone, in other stacks: about −0.35 V from a cap of unknown dose, though +0.11 V without the gate's silicon overlayer (Caraveo-Frescas et al., Applied Physics Letters, 2012). No measured shift was compared for Ge.", "limits": "There is no silicon channel, gate metal or fixed charge, and the layer was put at the interface by hand. The potentials have no explicit long-range electrostatics. PET-MAD's energies favour large dipoles more than r²SCAN's do, so it probably exaggerates differences between layers. The slab's free faces can set its gap. The melt's height is fixed by an assumed volume for each oxide, which the added thickness mostly repeats.", "note": "This is one small glass. Its step scatters from glass to glass by 0.6 to 1.2 V, depending on the layer, so only the mean of many is a prediction. A state's shares are of its weight inside VASP's PAW spheres, and another division would give other shares.", "zero_of_the_shifts": "The blank only adds HfO₂ to HfO₂, which should shift nothing, yet its vacuum step lies 0.26 ± 0.05 V from that of the stack with no layer, for an unknown cause. So the zero of these shifts is unsure by about that much, and those from the blank were mostly more negative than the measured ones.", "threshold_shift_of_all_cells_V": {"mean": -0.382, "standard_error": 0.074, "cells": 127, "mean_from_the_stack_with_no_layer": -0.122}, "r2SCAN": {"vacuum_step_hafnia_less_silica_eV": -1.421, "slab_gap_eV": 4.266, "highest_filled_state_shares": {"O": 0.93, "Si": 0.0, "Hf": 0.01, "Gd": 0.06, "Ge": 0.0}, "lowest_empty_state_shares": {"O": 0.15, "Si": 0.0, "Hf": 0.85, "Gd": 0.0, "Ge": 0.0}, "threshold_shift_V": 0.673, "largest_force_left_eV_per_angstrom": 0.311, "dopants": {"Gd": {"effective_coordination_number": 4.78, "oxygen_bond_angstrom": 2.266, "share_of_its_oxygens_on_Si": 0.59, "share_of_its_oxygens_on_Hf": 0.23}, "Ge": {"effective_coordination_number": 3.94, "oxygen_bond_angstrom": 1.759, "share_of_its_oxygens_on_Si": 0.25, "share_of_its_oxygens_on_Hf": 0.25}}, "Si_O_Si_bridges": 40, "oxygens_on_one_Si": 16, "O_O_bonds": 0}, "structure_from_the_learned_potentials": {"cell_angstrom": [10.5, 10.5, 29.0], "elements": "O Si Si O Si Si O O O O O O O O Si Si O Si O O Si O Si O O O O O O O O O Si Si Si Si O Si O O O O O O O O O Si Si Si O O Si O Si Si Si O O Si O Si O O O O O O O O Si O O O O Hf O Hf Hf O O Hf O O Hf O O O O O O O O O Hf O O O O Hf Hf O Hf Hf Hf O O Hf O Hf O O Hf Hf Hf O Hf O Hf Hf O Hf O O O O O O O O O O O O Hf O O Hf O O Hf Hf O O O O O Gd O Gd O O Gd Gd O Ge Ge Gd O O O O O Gd O", "tags": "001111010100100111101010100001111000001110011111100001000101111000001001212112212111211222221112121212211222212222211212111111122121111222211212111111111111111111111", "positions_angstrom": [[3.792, 8.636, 7.568], [7.759, 6.128, 5.835], [9.886, 1.329, 9.456], [5.404, 9.672, 12.183], [10.481, 8.804, 8.854], [2.173, 9.424, 10.898], [2.529, 9.743, 5.639], [3.95, 5.117, 9.731], [0.84, 8.974, 7.442], [9.622, 7.408, 8.865], [9.82, 1.981, 7.971], [0.315, 0.647, 5.951], [1.094, 8.641, 10.014], [5.934, 2.507, 5.545], [5.158, 8.145, 8.309], [5.888, 1.654, 16.386], [7.52, 3.994, 11.873], [3.162, 1.185, 8.978], [5.988, 1.627, 18.019], [5.305, 6.587, 7.927], [0.833, 2.278, 14.614], [7.894, 6.068, 7.446], [4.866, 8.306, 11.461], [7.062, 10.428, 5.499], [6.506, 3.174, 9.475], [6.581, 5.103, 5.387], [7.075, 1.338, 7.697], [5.059, 8.904, 5.262], [7.426, 7.683, 5.426], [5.308, 8.326, 9.898], [1.446, 10.039, 12.19], [4.265, 3.731, 11.795], [7.801, 3.652, 10.34], [0.003, 4.905, 5.974], [1.467, 10.311, 6.724], [2.9, 5.617, 5.768], [6.392, 8.9, 7.567], [5.436, 4.038, 5.852], [3.223, 9.363, 13.964], [3.21, 8.24, 11.391], [8.04, 10.356, 12.108], [0.161, 3.307, 5.821], [8.515, 2.015, 5.648], [5.203, 7.071, 12.42], [0.645, 1.604, 10.408], [8.844, 2.342, 10.344], [2.963, 2.644, 9.618], [6.554, 0.346, 11.829], [6.093, 1.67, 8.942], [7.073, 1.446, 6.078], [10.377, 5.223, 7.573], [4.625, 1.343, 8.276], [3.629, 8.592, 5.932], [8.685, 4.89, 9.647], [6.535, 8.962, 5.928], [9.963, 1.967, 6.351], [4.356, 5.309, 8.192], [1.859, 4.455, 11.23], [9.2, 5.596, 5.253], [3.241, 3.883, 10.576], [3.083, 0.0, 10.087], [1.83, 10.094, 13.771], [6.239, 0.77, 10.287], [1.372, 5.433, 5.3], [4.016, 4.548, 5.181], [2.956, 5.472, 7.394], [5.168, 4.098, 7.468], [2.117, 0.875, 7.798], [9.996, 1.88, 13.728], [3.246, 7.139, 5.36], [9.157, 5.873, 8.426], [9.66, 10.203, 9.181], [4.284, 7.462, 23.819], [0.731, 2.307, 16.208], [0.787, 10.276, 23.774], [5.893, 0.183, 19.698], [4.305, 9.121, 20.122], [0.786, 3.656, 22.284], [4.287, 8.908, 22.297], [9.467, 3.872, 18.115], [6.038, 5.071, 21.802], [2.435, 5.078, 19.547], [4.295, 5.503, 16.935], [1.25, 3.715, 14.007], [4.285, 3.655, 22.286], [5.177, 3.009, 15.785], [0.773, 3.839, 20.141], [6.038, 10.321, 21.812], [0.785, 5.022, 23.759], [7.784, 10.276, 23.774], [7.788, 5.023, 23.759], [2.536, 5.07, 21.803], [7.736, 3.795, 20.113], [5.717, 6.906, 18.913], [2.646, 10.495, 19.764], [7.783, 2.218, 23.815], [7.028, 9.198, 14.567], [7.783, 7.463, 23.818], [2.027, 4.104, 17.85], [6.035, 6.318, 23.389], [7.589, 7.951, 18.486], [4.284, 2.216, 23.817], [0.786, 8.91, 22.299], [0.593, 2.642, 18.145], [7.854, 2.489, 18.341], [2.536, 2.541, 22.002], [9.536, 7.795, 22.007], [7.786, 8.909, 22.298], [9.534, 10.322, 21.817], [4.328, 8.101, 18.06], [6.035, 7.795, 22.006], [2.535, 10.322, 21.815], [9.535, 6.316, 23.389], [9.534, 1.074, 23.398], [2.535, 6.318, 23.389], [0.82, 9.167, 20.168], [9.519, 5.081, 19.734], [0.786, 2.218, 23.814], [9.521, 10.413, 19.644], [6.035, 1.07, 23.396], [4.972, 0.485, 15.82], [0.982, 7.988, 18.373], [0.94, 7.144, 16.517], [4.172, 1.196, 19.808], [0.501, 6.336, 19.406], [9.571, 8.869, 18.286], [7.725, 1.164, 19.863], [9.535, 2.543, 22.004], [4.29, 10.274, 23.771], [4.676, 8.084, 16.105], [4.287, 5.022, 23.759], [2.827, 6.888, 18.795], [2.566, 9.343, 18.058], [6.063, 9.355, 18.172], [5.033, 9.397, 14.743], [9.536, 5.07, 21.802], [6.034, 2.542, 22.003], [7.784, 3.657, 22.285], [2.536, 7.796, 22.007], [4.287, 4.35, 20.037], [6.13, 5.132, 19.644], [2.536, 1.073, 23.397], [7.835, 9.194, 20.196], [0.786, 7.462, 23.818], [1.027, 1.152, 19.43], [7.851, 7.172, 16.764], [1.937, 1.139, 14.216], [7.588, 7.068, 14.733], [9.597, 7.036, 14.167], [5.762, 3.623, 13.334], [6.618, 4.271, 17.819], [4.003, 4.86, 14.209], [3.233, 5.933, 12.594], [0.175, 3.107, 11.88], [9.44, 1.279, 18.084], [5.664, 4.661, 16.339], [0.577, 7.561, 14.83], [8.25, 0.526, 14.149], [7.471, 1.715, 16.002], [6.322, 1.433, 13.064], [6.669, 5.053, 14.96], [0.632, 9.34, 14.616], [7.997, 6.345, 19.674], [2.479, 5.059, 15.698], [1.897, 6.644, 14.13]]}, "structure_after_r2SCAN": {"cell_angstrom": [10.5, 10.5, 29.0], "elements": "O Si Si O Si Si O O O O O O O O Si Si O Si O O Si O Si O O O O O O O O O Si Si Si Si O Si O O O O O O O O O Si Si Si O O Si O Si Si Si O O Si O Si O O O O O O O O Si O O O O Hf O Hf Hf O O Hf O O Hf O O O O O O O O O Hf O O O O Hf Hf O Hf Hf Hf O O Hf O Hf O O Hf Hf Hf O Hf O Hf Hf O Hf O O O O O O O O O O O O Hf O O Hf O O Hf Hf O O O O O Gd O Gd O O Gd Gd O Ge Ge Gd O O O O O Gd O", "tags": "001111010100100111101010100001111000001110011111100001000101111000001001212112212111211222221112121212211222212222211212111111122121111222211212111111111111111111111", "positions_angstrom": [[3.792, 8.636, 7.568], [7.759, 6.128, 5.835], [9.893, 1.305, 9.446], [5.408, 9.666, 12.161], [10.492, 8.777, 8.845], [2.23, 9.335, 10.825], [2.529, 9.743, 5.639], [3.936, 5.125, 9.733], [0.84, 8.974, 7.442], [9.612, 7.399, 8.875], [9.82, 1.981, 7.971], [0.315, 0.647, 5.951], [1.154, 8.56, 9.942], [5.934, 2.507, 5.545], [5.158, 8.145, 8.309], [5.88, 1.394, 16.228], [7.62, 3.968, 11.86], [3.163, 1.176, 8.965], [6.009, 1.304, 17.851], [5.305, 6.587, 7.927], [0.959, 1.989, 14.501], [7.894, 6.068, 7.446], [4.939, 8.288, 11.426], [7.062, 10.428, 5.499], [6.489, 3.156, 9.499], [6.581, 5.103, 5.387], [7.075, 1.338, 7.697], [5.059, 8.904, 5.262], [7.426, 7.683, 5.426], [5.406, 8.323, 9.882], [1.479, 9.867, 12.132], [4.31, 3.624, 11.7], [7.826, 3.618, 10.31], [0.003, 4.905, 5.974], [1.467, 10.311, 6.724], [2.9, 5.617, 5.768], [6.392, 8.9, 7.567], [5.436, 4.038, 5.852], [3.224, 8.987, 13.865], [3.299, 8.156, 11.274], [8.105, 10.172, 11.971], [0.161, 3.307, 5.821], [8.515, 2.015, 5.648], [5.351, 7.085, 12.406], [0.642, 1.619, 10.404], [8.802, 2.271, 10.297], [2.924, 2.652, 9.539], [6.641, 0.244, 11.75], [6.095, 1.657, 8.937], [7.073, 1.446, 6.078], [10.377, 5.223, 7.573], [4.625, 1.343, 8.276], [3.629, 8.592, 5.932], [8.699, 4.856, 9.622], [6.535, 8.962, 5.928], [9.963, 1.967, 6.351], [4.356, 5.309, 8.192], [1.89, 4.41, 11.239], [9.2, 5.596, 5.253], [3.242, 3.843, 10.533], [3.1, -0.017, 10.069], [1.87, 9.798, 13.707], [6.267, 0.71, 10.242], [1.372, 5.433, 5.3], [4.016, 4.548, 5.181], [2.956, 5.472, 7.394], [5.168, 4.098, 7.468], [2.117, 0.875, 7.798], [10.104, 1.686, 13.612], [3.246, 7.139, 5.36], [9.157, 5.873, 8.426], [9.698, 10.18, 9.184], [4.347, 7.088, 23.563], [0.782, 1.976, 16.079], [0.85, 9.903, 23.518], [5.938, -0.184, 19.457], [4.358, 8.733, 19.878], [0.849, 3.283, 22.028], [4.35, 8.534, 22.041], [9.527, 3.5, 17.904], [6.102, 4.698, 21.546], [2.507, 4.713, 19.339], [4.366, 5.275, 16.864], [1.417, 3.435, 13.939], [4.349, 3.282, 22.03], [5.157, 2.758, 15.656], [0.832, 3.455, 19.907], [6.101, 9.948, 21.556], [0.848, 4.648, 23.503], [7.847, 9.902, 23.517], [7.851, 4.649, 23.503], [2.6, 4.697, 21.547], [7.802, 3.436, 19.889], [5.803, 6.576, 18.743], [2.705, 10.087, 19.514], [7.847, 1.844, 23.559], [7.065, 8.977, 14.407], [7.847, 7.089, 23.562], [2.103, 3.731, 17.666], [6.098, 5.944, 23.133], [7.646, 7.608, 18.243], [4.347, 1.842, 23.561], [0.849, 8.536, 22.043], [0.656, 2.286, 18.0], [7.911, 2.129, 18.105], [2.6, 2.168, 21.746], [9.599, 7.422, 21.751], [7.849, 8.536, 22.042], [9.598, 9.948, 21.561], [4.399, 7.675, 17.824], [6.098, 7.421, 21.75], [2.598, 9.949, 21.559], [9.598, 5.943, 23.133], [9.597, 0.701, 23.142], [2.599, 5.944, 23.133], [0.884, 8.777, 19.933], [9.575, 4.717, 19.499], [0.849, 1.845, 23.558], [9.573, 10.05, 19.401], [6.098, 0.697, 23.14], [4.991, 0.227, 15.609], [1.043, 7.607, 18.191], [0.952, 6.775, 16.341], [4.205, 0.798, 19.565], [0.576, 5.95, 19.21], [9.637, 8.517, 18.058], [7.777, 0.777, 19.605], [9.598, 2.169, 21.747], [4.353, 9.9, 23.515], [4.786, 7.759, 15.874], [4.35, 4.648, 23.503], [2.871, 6.508, 18.577], [2.631, 8.922, 17.824], [6.108, 8.996, 17.94], [5.078, 9.127, 14.563], [9.6, 4.697, 21.546], [6.097, 2.169, 21.747], [7.848, 3.284, 22.028], [2.6, 7.423, 21.751], [4.359, 3.992, 19.809], [6.2, 4.788, 19.423], [2.599, 0.699, 23.141], [7.897, 8.819, 19.956], [0.849, 7.089, 23.562], [1.085, 0.746, 19.215], [7.835, 6.896, 16.49], [2.046, 0.824, 14.18], [7.532, 6.788, 14.423], [9.592, 6.78, 13.96], [5.831, 3.436, 13.242], [6.68, 3.934, 17.625], [4.134, 4.794, 14.158], [3.36, 5.87, 12.516], [0.14, 3.122, 11.88], [9.508, 0.93, 17.876], [5.697, 4.406, 16.192], [0.553, 7.27, 14.682], [8.378, 0.253, 14.073], [7.481, 1.472, 15.873], [6.507, 1.32, 12.983], [6.743, 4.755, 14.838], [0.626, 9.061, 14.507], [8.082, 5.972, 19.368], [2.485, 4.811, 15.58], [1.855, 6.37, 13.945]]}, "run_times": ["melt and quench of 2 cells with the learned potential PET-MAD, 64 runs (165 atoms): 3,140 to 6,475 s each on 4 vCPUs (AMD EPYC, Intel Xeon).", "r²SCAN relaxation in VASP, 128 runs (165 atoms): 1,196 to 7,557 s each on 16 vCPUs (AMD EPYC, Intel Xeon).", "HSE06 single point in VASP, 4 runs (165 atoms): 1,632 to 2,377 s each on 16 vCPUs (AMD EPYC)."]}